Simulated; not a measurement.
{"formula": "RbTl2PaSe4", "space_group": "P2/m", "property": "spin–orbit splittings at the band edges", "method": {"name": "r²SCAN with spin–orbit coupling", "program": "dft", "known_error": "In our tests on 11 semiconductors with no atom heavier than tellurium, r²SCAN's split-off energies were typically 5% under the measured ones (in Carrier and Wei, arXiv:cond-mat/0403409), while its gaps are usually too narrow, and its spin splittings have had only one test against measurement (Sakano et al., arXiv:1205.3005)."}, "notes": ["The bands, and so the gap, were made self-consistent with spin–orbit coupling, with no atom moved.", "The crystal has an inversion, which with time reversal keeps every level twofold, so no band's spins are split.", "Coordinates of k are in the reciprocal axes of the conventional cell.", "The remaining notes are on the crystal's structure and ground state.", "Few compounds of Pa have been made, so a missing competing phase is likelier than usual.", "The ground state's two gaps alone don't show whether spin–orbit coupling has inverted the bands.", "Without spin–orbit coupling, a narrow gap in r²SCAN+rVV10 of a compound of Sb, Te, Hg or Tl can be too wide as well as too narrow.", "With spin–orbit coupling a gap in r²SCAN+rVV10 is usually too narrow, unless the bands are inverted, so it needn't be nearer the real one than the gap without."], "caution": "Some of these results are doubtful; see the notes after them.", "structure": {"cell": {"a": 7.872, "b": 4.309, "c": 7.996, "beta": 108.5}, "sites": [["Rb", "1a", 0, 0, 0], ["Tl", "1e", 0.5, 0.5, 0], ["Tl", "1g", 0.5, 0, 0.5], ["Pa", "1f", 0, 0.5, 0.5], ["Se", "2m", 0.2106, 0, 0.7022], ["Se", "2n", 0.2163, 0.5, 0.3006]], "relaxed_in": "r²SCAN+rVV10", "starting_structure": "a calculated one from the Alexandria database"}, "values": {"r²SCAN_gap_without_the_coupling_eV": 0.7, "r²SCAN_gap_with_the_coupling_eV": 0.45, "valence_top_at": "zone-boundary point k = (0.5, 0, 0)", "conduction_bottom_at": "zone-boundary point k = (0.5, 0.5, −0.5)", "valence_spin_splitting_meV": 0, "valence_spin_splitting_coefficient_α_eV_Å": 0, "conduction_spin_splitting_meV": 0, "conduction_spin_splitting_coefficient_α_eV_Å": 0}, "ground_state": {"method": "r²SCAN+rVV10", "program": "dft", "energy_above_hull_meV_per_atom": 40, "magnetic_order": "none"}, "notes_on_the_results": {"notes": ["In so narrow a gap the coupling may have inverted the bands, which this calculation doesn't check.", "Without the coupling, neither edge is a threefold level that lies clear of the other bands, so no split-off energy is given."]}, "run_times": {"this_property": ["r²SCAN single point, 2 runs (8 atoms): 6 s (36 k-points) and 38 s (144 k-points) on 4 vCPUs.", "r²SCAN single point with band energies (8 atoms, 100 k-points, bands at 162 k-points): 12 s on 16 vCPUs (Intel Xeon).", "r²SCAN single point with band energies (8 atoms, 100 k-points, bands at 50 k-points): 37 s on 4 vCPUs (Intel Xeon).", "r²SCAN+SOC single point with band energies (8 atoms, 60 k-points, with a search for the band edges over many further k-points): 15 s on 16 vCPUs (Intel Xeon).", "Together these used 13 vCPU-minutes."]}}